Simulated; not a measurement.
{"formula": "Zr2MnNi9", "space_group": "P4/mmm", "property": "magnetocrystalline anisotropy and orbital moments", "method": {"name": "r²SCAN with spin–orbit coupling, in the projected form, by second variation, summed by tetrahedra", "program": "dft", "known_error": "On 20 ferromagnetic metals in our tests, given their measured structures and orders, it had the measured easy direction for 16 and the anisotropy constant within a factor of two for 10, but another order can reverse its sign. r²SCAN has no unique form for spins that can tilt. On 60 random magnets with small cells, in the DFT code but with smearing, older PAW data and coarser k-meshes, the spin–orbit part in its multicollinear form, which we trust less, differed from the projected form's by a median of 21%, and had the other sign for 6. In the projected form, second variation came within 10% of self-consistent runs for 56 of the 58 of those that had both."}, "notes": ["These values belong to the calculated collinear order, which may well not be the real one, and another order would have others.", "The anisotropy is for 0 K, and includes the dipolar energy. We haven't tested the orbital moments against measurements.", "An element's sites are numbered as they come in the structure.", "The remaining notes are on the crystal's structure and ground state.", "r²SCAN can give a metal moments that are too large, or that the real one lacks, and can choose the wrong order."], "caution": "The crystal's structure or ground state is in some doubt; see the notes after the results.", "structure": {"cell": {"a": 3.678, "c": 10.926}, "sites": [["Zr", "2g", 0, 0, 0.3267], ["Mn", "1a", 0, 0, 0], ["Ni", "1c", 0.5, 0.5, 0], ["Ni", "2e", 0, 0.5, 0.5], ["Ni", "2h", 0.5, 0.5, 0.3301], ["Ni", "4i", 0, 0.5, 0.1564]], "relaxed_in": "r²SCAN", "starting_structure": "a calculated one from the Alexandria database"}, "values": {"anisotropy_constant_MJ_per_m3": -0.067, "anisotropy_energy_meV_per_magnetic_atom": -0.031, "easy_plane_at_right_angles_to": "c", "direction_is_clear_of_the_k_point_error": true, "field_that_turns_it_out_of_the_plane_T": 0.38, "spin_magnetisation_T": 0.44, "orbital_moments_μB": {"spins along c": {"Mn": 0.015, "Ni1": 0.03, "Ni4": 0.026}, "spins along a": {"Mn": 0.014, "Ni1": 0.04, "Ni4": 0.02}}}, "ground_state": {"method": "r²SCAN", "program": "dft", "energy_above_hull_meV_per_atom": 43, "magnetic_order": "ferromagnetic", "kind_of_order_is_decided_in_this_method": false}, "notes_on_the_results": {"notes": ["Spin–orbit coupling is added to the collinear state by second variation. In r²SCAN the spin moments within atomic spheres are Zr −0.05, Mn 3.73, Ni1 0.67, Ni2 −0.03, Ni4 0.44 μB. The magnetic atoms are taken to be those of Mn and Ni1.", "The spins lie in the plane at right angles to c. Along c they cost 0.0309 meV per magnetic atom more, so K = −0.067 MJ/m³, to within about 0.024 from the k-points and how they are summed.", "In meV per magnetic atom, the energy along a less that along c is made of +0.031 from spin–orbit coupling in second variation with smearing, +0.006 from removing the smearing and −0.068 from the dipolar fields between the atoms (without a sample's shape). Half the change in each element's spin–orbit energy is Zr −0.014, Mn +0.018, Ni +0.028. That splits what two elements cause together equally between them, and would add up to the first part if second order were exact.", "Orbital moments are means over a site's atoms, projected on orthogonalised (Löwdin) atomic orbitals, in second variation, and positive where parallel to the atom's spin.", "As a magnet it has no easy axis, and so no magnetic hardness.", "The dipolar part is summed over the spin density of the run without spin–orbit coupling. It leaves out each atom's field on itself, taking an atom to be all the points that lie nearest to it.", "In its projected form, r²SCAN sees the spin density only along the direction that is being tested, so a tilt of the spins away from that direction has no exchange field.", "The finest k-mesh has 2,304 points. The directions' energies are summed on it by tetrahedra, which have no smearing but converge more slowly with the k-mesh. The density, the spin and orbital moments and the elements' shares have a Gaussian smearing of 0.1 eV. The PAW data and the cutoff, of 528 eV, are the defaults of the DFT code.", "The remaining notes are on the crystal's structure and ground state.", "The magnetic order is undecided, since the lowest states are too close to rank with confidence."]}, "run_times": {"this_property": ["r²SCAN single point (12 atoms, 288 k-points, spin-polarised): 23 s on 4 vCPUs (Intel Xeon).", "NumPy and SciPy, dipolar sum over the spin density: 6 s on 4 vCPUs (Intel Xeon).", "r²SCAN single point with force-theorem magnetic anisotropy, continued from the converged state (12 atoms, 288 k-points, 2,304-point k-mesh for the non-self-consistent bands, spin-polarised): 3.7 min on 4 vCPUs (Intel Xeon).", "Together these used 17 vCPU-minutes."]}}